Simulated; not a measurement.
{"formula": "Ca3ZrSi2O9", "space_group": "P2_1/c", "property": "the electronic and static permittivities, Born charges and optical vibrations at Γ", "method": {"name": "the dielectric response, starting from the crystal as relaxed in HSE06+D3", "program": "our DFT code", "run_in": "HSE06+D3", "as_run": ["Our DFT code calculated the response to a field and the vibrations at Γ by perturbation theory in HSE06+D3, for the relaxed crystal. The force constants come from a coarser k-mesh than usual, and are corrected by the change that r²SCAN shows between the two."], "by_quantity": ["birefringence: HSE06+D3, of the electrons alone, at long wavelengths; in size", "refractive index: HSE06+D3, of the electrons alone, at long wavelengths"], "in_general": "Perturbation theory gives the electronic permittivity and, except in most magnets, the Born charges. Where it can't take the ground state's functional, another stands in. Harmonic vibrations give the ions' part. Against measurements, r²SCAN's electronic permittivity was typically 5% off (HSE06's 2%), at worst 31% high or 66% low, and the top frequency 3%. Across 120 crystals, r²SCAN's static permittivity was typically 4% off below 20, and 21% above. Our DFT code gives the electrons' response and force constants. A repeat uses VASP. Our own scripts take slopes where runs give only forces or Berry phases, impose symmetry and sum rules, find the modes, and apply Gonze and Lee's formulas."}, "notes": ["Our DFT code calculated the response to a field and the vibrations at Γ by perturbation theory in HSE06+D3, for the relaxed crystal. The force constants come from a coarser k-mesh than usual, and are corrected by the change that r²SCAN shows between the two."], "structure": {"cell": {"a": 7.316, "b": 10.091, "c": 10.339, "beta": 91.09}, "sites": [["Ca", "4e", 0.118, 0.1715, 0.0882], ["Ca", "4e", 0.3649, 0.0793, 0.3877], ["Ca", "4e", 0.3735, 0.6949, 0.4], ["Zr", "4e", 0.1226, 0.5648, 0.1146], ["Si", "4e", 0.1672, 0.6228, 0.6832], ["Si", "4e", 0.4008, 0.1347, 0.8092], ["O", "4e", 0.0852, 0.0057, 0.2536], ["O", "4e", 0.095, 0.1112, 0.5114], ["O", "4e", 0.1054, 0.7364, 0.2434], ["O", "4e", 0.142, 0.6177, 0.5301], ["O", "4e", 0.3051, 0.5014, 0.2635], ["O", "4e", 0.3429, 0.6089, 0.0154], ["O", "4e", 0.3551, 0.2347, 0.2247], ["O", "4e", 0.3786, 0.1672, 0.9594], ["O", "4e", 0.3838, 0.6053, 0.7268]], "relaxed_in": "HSE06+D3", "starting_structure": "a measured one from the Crystallography Open Database"}, "values": {"electronic_permittivity": 3.0, "static_permittivity": 11.0, "refractive_index": 1.732, "birefringence": 0.025, "lowest_optical_vibration_at_Γ_in_cm⁻¹": 85, "highest_vibration_at_Γ_without_the_longitudinal_shift_in_cm⁻¹": 1076, "highest_vibration_at_Γ_with_the_longitudinal_shift_in_cm⁻¹": 1117}, "notes_on_the_results": {"notes": ["Electronic permittivity ε∞, with the ions held: 2.96 along b, and from 3.00 to 3.04 in the plane of a and c, with a mean of 3.00. Well below the gap and above the vibrations, the mean gives a refractive index of 1.732, and the birefringence is 0.025.", "Born charges in e, as means over directions, with their range over an element's sites: Ca +2.35 to +2.47, Zr +4.75, Si +3.13, O −2.24 to −1.86.", "Static permittivity, with the ions free and the cell held: 11.7 along b, and from 9.45 to 11.9 in the plane of a and c, with a mean of 11.0. Of the 8.03 that the ions add to the mean, 0.59 comes from the vibration at 248 cm⁻¹ (kinetic energy 49% Ca and 41% O). The lowest vibration that adds 0.1 or more is at 85 cm⁻¹ (43% O, 33% Ca and 20% Zr), and adds 0.11. The polar vibrations' mean frequency, weighted by what each adds and taken over inverse squares, is 171 cm⁻¹.", "Optical vibrations at Γ, without the longitudinal shift, run from 85 to 1076 cm⁻¹, and number 177. The lowest one's kinetic energy is 43% O, 33% Ca and 20% Zr, and the highest one's 60% O and 40% Si. With the field that a long polar wave brings, the highest frequency in any direction is 1117 cm⁻¹."]}, "run_times": {"this_calculation": ["Our DFT code, HSE06+D3 DFPT Γ-point phonons with their ground state (60 atoms, 6 k-points): 27 min on 32 vCPUs (AMD EPYC).", "Our DFT code, r²SCAN DFPT Γ-point phonons with their ground state, 2 runs (60 atoms): 1.8 min (6 k-points) and 5.1 min (16 k-points) on 16 vCPUs (AMD EPYC).", "Our DFT code, HSE06 single point (60 atoms, 4 k-points): 33 s on 16 vCPUs (AMD EPYC).", "Our DFT code, HSE06 DFPT permittivity and Born charges with their ground state (60 atoms, 4 k-points): 17 min on 32 vCPUs (Intel Xeon).", "Together these used 25 vCPU-hours."]}}